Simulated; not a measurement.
{"formula": "Tl2MnNp2Se6", "space_group": "C2/m", "property": "band gap", "method": {"name": "HSE06, without phonons or spin–orbit coupling", "program": "dft", "known_error": "We have no test on such magnets, and in our tests on four magnetic dioxides of actinides HSE06 missed the measured gap by 0.3 eV on average."}, "notes": ["Whether the gap is direct is judged in the zone of the magnetic cell, which is twice as large as the crystal's primitive cell and folds its bands.", "Spin–orbit coupling, which is left out, splits a partly filled f shell, and may change this gap markedly.", "The remaining notes are on the crystal's structure and ground state.", "A partly filled 5f shell has several states in r²SCAN, and a calculation can end in one that is up to 0.1 eV per atom above the lowest, with another gap and another ranking of the magnetic orders.", "The ground state's moments on neptunium are the spins alone, without the orbital moments that spin–orbit coupling brings. The real moments on neptunium, and their order, may be quite different, or they may vanish.", "r²SCAN puts the filled 5f levels of neptunium too high and the empty ones too low, so the real gap may be much wider than r²SCAN's.", "r²SCAN+rVV10 can choose the wrong magnetic order, or give one to a crystal that really has none."], "caution": "The crystal's structure or ground state is in some doubt; see the notes after the results.", "values": {"band_gap_eV": 1.59, "gap_type": "indirect", "least_direct_gap_eV": 1.67, "band_gap_with_spin_orbit_eV": null}, "structure": {"cell": {"a": 7.016, "b": 12.117, "c": 8.056, "beta": 106.96}, "sites": [["Tl", "4g", 0, 0.168, 0], ["Mn", "2c", 0, 0, 0.5], ["Np", "4h", 0, 0.3332, 0.5], ["Se", "4i", 0.2555, 0, 0.301], ["Se", "8j", 0.2326, 0.1641, 0.7032]], "relaxed_in": "r²SCAN+rVV10", "starting_structure": "a calculated one from the Alexandria database"}, "ground_state": {"method": "r²SCAN+rVV10", "program": "dft", "energy_above_hull_meV_per_atom": 52, "band_gap_eV": 0.65, "band_gap_with_spin_orbit_eV": 0.61, "magnetic_order": "antiferromagnetic"}, "notes_on_the_results": {"notes": ["HSE06 with spin–orbit coupling isn't set up here for magnets. The change that the coupling makes in r²SCAN+rVV10 would leave a gap of 1.55 eV, but what it does to this partly filled shell there needn't hold in HSE06.", "The remaining notes are on the crystal's structure and ground state.", "The ground state's band edges weren't searched for again with spin–orbit coupling, so its gap with that may be too wide."]}, "run_times": {"this_property": ["HSE06 single point with band energies, 2 runs (22 atoms, 18 k-points, bands at 7 k-points, spin-polarised): 59 to 63 min each on 32 vCPUs (Intel Xeon).", "PBEsol+U single point, 2 runs (22 atoms, 4 k-points, spin-polarised): 44 s to 7.2 min each on 4 vCPUs (Intel Xeon).", "PBEsol+U search for the lowest filling of the orbitals (22 atoms, 4 k-points, spin-polarised, light settings): 9.8 min on 4 vCPUs (Intel Xeon).", "Together these used 66 vCPU-hours."]}}